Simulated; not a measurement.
{"formula": "Na2LiCdF6", "space_group": "P2_1/c", "property": "band gap", "method": {"name": "HSE06, without phonons or spin–orbit coupling", "program": "dft", "known_error": "We have no test on such magnets, and in our tests on 44 magnetic insulators of 3d metals HSE06 missed the measured gap by 0.7 eV on average."}, "notes": ["The least direct gap is taken within one spin.", "HSE06's band edges were sought on its k-mesh, at points where the ground state's bands lie at or near their edges, and where its own levels pointed to a narrower gap. So a place that symmetry doesn't fix is usually taken from those bands, and is only rough.", "Coordinates of k are in the reciprocal axes of the conventional cell.", "The remaining notes are on the crystal's structure and ground state.", "r²SCAN can choose the wrong magnetic order, or give one to a crystal that really has none."], "caution": "The crystal's structure or ground state is in some doubt; see the notes after the results.", "values": {"band_gap_eV": 0.91, "gap_type": "indirect, but nearly direct", "valence_top_at": "Γ", "conduction_bottom_at": "near k = (0.18, 0.14, 0.23)", "least_direct_gap_eV": 0.93, "least_direct_gap_at": "near k = (0, 0, 0.33)", "sizes_of_the_largest_moments_within_atomic_spheres_μB": {"Cd": 0.23, "F": 0.21}}, "structure": {"cell": {"a": 5.532, "b": 5.592, "c": 9.299, "beta": 122.41}, "sites": [["Na", "4e", 0.2028, 0.0602, 0.7332], ["Li", "2a", 0, 0, 0], ["Cd", "2d", 0.5, 0, 0.5], ["F", "4e", 0.1246, 0.2187, 0.4415], ["F", "4e", 0.2274, 0.7019, 0.4284], ["F", "4e", 0.3783, 0.0584, 0.2481]], "relaxed_in": "r²SCAN", "starting_structure": "a calculated one from the Alexandria database"}, "ground_state": {"method": "r²SCAN", "program": "dft", "energy_above_hull_meV_per_atom": 50, "band_gap_eV": 0.08, "magnetic_order": "ferromagnetic", "kind_of_order_is_decided_in_this_method": false}, "notes_on_the_results": {"notes": ["Both edges belong to the minority spin.", "The remaining notes are on the crystal's structure and ground state.", "The magnetic order is undecided, since the lowest states are too close to rank with confidence."]}, "run_times": {"this_property": ["HSE06 single point with band energies, 2 runs (20 atoms, 36 k-points, bands at 9 k-points, spin-polarised): 78 to 97 s each on 16 vCPUs (Intel Xeon)."]}}